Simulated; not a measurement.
{"formula": "SrPtSn2", "space_group": "Immm", "property": "Mössbauer parameters", "of": {"nucleus": "119Sn"}, "method": {"name": "r²SCAN", "program": "dft", "known_error": "In our tests its isomer shifts missed 27 measured ones by 0.12 mm/s on average, and its splittings were typically a quarter off, and too large for tin(II)."}, "notes": ["The parameters are for atoms at rest. Velocities are for the γ ray of 23.87 keV. The splitting has the sign of eQVzz, for the excited level's tabulated quadrupole moment Q of −132 mb (Stone, IAEA, INDC(NDS)-0833, 2021). A site's number counts its element's sites in the structure's order.", "The isomer shift is against CaSnO₃ or SnO₂, from the density at the nucleus by a straight line that is fitted to the measured shifts of 27 sites. How well it ranks similar crystals hasn't been tested.", "Spin–orbit coupling is left out, which can move the gradients at and beside Pt and Sn. In our tests it moved some heavy elements' by next to nothing, and Bi's in Bi₂Se₃ by over half."], "structure": {"cell": {"a": 4.789, "b": 9.664, "c": 17.607}, "sites": [["Sr", "4g", 0, 0.2422, 0], ["Sr", "4i", 0, 0, 0.2049], ["Pt", "8l", 0, 0.2526, 0.3499], ["Sn", "4i", 0, 0, 0.4155], ["Sn", "4j", 0.5, 0, 0.079], ["Sn", "8l", 0, 0.3436, 0.1969]], "relaxed_in": "r²SCAN", "starting_structure": "a calculated one from the Alexandria database"}, "values": {"sites": {"Sn1": {"isomer_shift_mm_per_s": 2.18, "quadrupole_splitting_mm_per_s": 1.4, "Vzz_1e21_V_per_m2": -16.9, "asymmetry": 0.17, "Vzz_axis": "along b"}, "Sn2": {"isomer_shift_mm_per_s": 1.88, "quadrupole_splitting_mm_per_s": 0.84, "Vzz_1e21_V_per_m2": -10.0, "asymmetry": 0.21, "Vzz_axis": "along b"}, "Sn3": {"isomer_shift_mm_per_s": 1.95, "quadrupole_splitting_mm_per_s": -1.11, "Vzz_1e21_V_per_m2": 13.4, "asymmetry": 0.03, "Vzz_axis": "at 88° to its shortest bond (to Pt)"}}, "mean_isomer_shift_mm_per_s": 1.99}, "ground_state": {"method": "r²SCAN", "program": "dft", "energy_above_hull_meV_per_atom": 10, "magnetic_order": "none"}, "notes_on_the_results": {"notes": ["By Löwdin's projections, Sn1's valence shell holds 1.47 s and 2.65 p electrons, of which the p orbital along the axis of Vzz holds 1.00 electrons, and the two across it 0.83 each on average; Sn2's valence shell holds 1.33 s and 2.92 p electrons, of which the p orbital along the axis of Vzz holds 1.06 electrons, and the two across it 0.93 each on average; Sn3's valence shell holds 1.37 s and 2.66 p electrons, of which the p orbital along the axis of Vzz holds 0.80 electrons, and the two across it 0.93 each on average. These counts move charge from anions to cations, so they compare only between sites with like neighbours, and to about 0.03 electron. In our tests an imbalance of under 0.2 electron followed the gradient poorly. In a few test crystals an s electron was worth about +3.6 mm/s of shift, and a p electron −0.4.", "The remaining notes are on the crystal's structure and ground state.", "The crystal lies 10 meV per atom above another structure of this formula, one built by analogy with a form of SrNiSn₂, in space group Cmcm."]}, "run_times": {"this_property": ["r²SCAN single point with electric field gradients, 2 runs (16 atoms): 29 s (225 k-points) and 36 s (540 k-points) on 16 vCPUs (Intel Xeon).", "r²SCAN single point (16 atoms, 225 k-points): 30 s on 16 vCPUs (Intel Xeon).", "Together these used 25 vCPU-minutes."]}}